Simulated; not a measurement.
{"formula": "Mg3Pd2Sn", "space_group": "Cmmm", "property": "Bader charges", "method": {"name": "r²SCAN, with Bader's analysis of the density", "program": "our DFT code", "known_error": "In our tests on over 100 crystals, our DFT code's and VASP's mean charges of an element differed by 0.01 e in the median, and by about 0.3 e at most, in perchlorates, where our DFT code's match a calculation with all the electrons."}, "notes": ["A Bader charge is not an oxidation state: in a salt it's usually smaller, and in an alloy it also counts how the atoms share the space.", "Our own script averages the atoms' charges, and gives any maximum of the density on a bond between two like atoms of a non-metal or metalloid to those atoms.", "Electrons between the atoms, as in an electride, count as an atom's unless the density has a maximum there.", "The values leave out spin–orbit coupling."], "caution": "The crystal's structure or ground state is in some doubt; see the notes after the results.", "structure": {"cell": {"a": 4.354, "b": 13.162, "c": 3.712}, "sites": [["Mg", "2a", 0, 0, 0], ["Mg", "4j", 0, 0.178, 0.5], ["Pd", "4i", 0, 0.3364, 0], ["Sn", "2c", 0.5, 0, 0.5]], "relaxed_in": "r²SCAN", "starting_structure": "a calculated one from the Alexandria database"}, "values": {"mean_charges_e": {"Mg": 1.55, "Pd": -1.72, "Sn": -1.2}, "mean_basin_volumes_Å3": {"Mg": 6.2, "Pd": 28.6, "Sn": 30.5}}, "ground_state": {"method": "r²SCAN", "program": "our DFT code", "energy_above_hull_meV_per_atom": 70, "magnetic_order": "none"}, "notes_on_the_results": {"notes": ["The remaining notes are on the crystal's structure and ground state.", "Another structure of this formula, one from Alexandria in space group P4/mmm, lies 28 meV per atom below the crystal."]}, "run_times": {"this_property": ["Our DFT code, r²SCAN single point with Bader charges (6 atoms, 864 k-points): 37 s on 4 vCPUs (Intel Xeon)."]}}